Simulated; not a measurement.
{"formula": "HfZrRh2Sb2", "space_group": "R3m", "property": "phonon spectrum", "method": {"name": "harmonic phonons by finite displacements in r²SCAN", "program": "The DFT code for the forces and phonopy 4.13 for the interpolation, with our own scripts for the force constants and sums", "known_error": "In our tests of r²SCAN on insulators without moments, the highest optical frequency at Γ, without any longitudinal shift, was typically 1.3% from the measured one (91 crystals) and the entropy at 298 K 1.2% (62), with nine in ten within about 6 and 4%, but one soft polar mode was 30% too low."}, "notes": ["The force constants are from frozen waves at 4 distinct wavevectors, on a superlattice that is at least 8 Å across.", "The LO–TO splitting is from Born charges and ε∞ found by perturbation theory with r²SCAN.", "The optical frequencies at Γ are without the shift of the longitudinal modes.", "On a superlattice under 10 Å across the displacements may be off by 5% or more, since it has few of the long waves on which they rest.", "The sums over the modes are given whether or not the crystal survives to each temperature, and leave out anharmonicity and thermal expansion.", "An instability between the calculated wavevectors could be missed, as could a weak one to a uniform strain.", "The Debye temperature is that of a Debye spectrum with the same mean frequency, and can lie far from the usual one, which rests on the sound waves.", "The dispersion's lines are in the reciprocal axes of the conventional cell, and run from Γ up to the wave that doubles the primitive cell. A point with * is interpolated, which is least sure for the lowest branches, and can make a real mode imaginary. At ζ = 0 the longitudinal modes have their shift for that direction. On a superlattice under 10 Å across, a low mode with * can be off by half or more, as one was in our test of HfVGe.", "Wavevectors q are in the reciprocal axes of the conventional cell.", "The values leave out spin–orbit coupling.", "The remaining notes are on the crystal's structure and ground state.", "The gap in r²SCAN is typically 20 to 30% too narrow, by our tests."], "values": {"has_imaginary_modes": false, "highest_frequency_cm-1": 243, "optical_frequencies_at_gamma_cm-1": [99, 99, 145, 145, 155, 162, 180, 180, 183, 197, 197, 201, 207, 207, 216], "highest_longitudinal_frequency_at_gamma_cm-1": 243, "frequencies_at_zone_boundary_cm-1": {"q = (0, 0, 3/2)": [57, 57, 64, 64, 101, 115, 154, 154, 160, 180, 181, 181, 197, 197, 207, 207, 224, 242], "q = (0, 1/2, 1)": [96, 96, 110, 114, 114, 137, 137, 154, 161, 161, 176, 193, 196, 198, 201, 213, 216, 223], "q = (1/2, 0, 1/2)": [99, 102, 110, 112, 121, 129, 138, 157, 158, 162, 170, 186, 194, 196, 208, 211, 213, 230]}, "dispersion_cm-1": {"(ζ, 0, 0)": {"ζ = 0": [0, 0, 0, 99, 99, 145, 146, 155, 162, 180, 180, 183, 197, 200, 201, 207, 216, 242], "ζ = 3/8*": [84, 85, 109, 121, 124, 132, 139, 145, 158, 165, 171, 186, 196, 197, 207, 211, 214, 231], "ζ = 3/4*": [69, 70, 93, 102, 124, 141, 141, 146, 149, 168, 172, 186, 194, 197, 204, 210, 222, 238], "ζ = 9/8*": [50, 54, 81, 84, 92, 139, 145, 151, 158, 175, 177, 184, 196, 197, 207, 208, 224, 239], "ζ = 3/2": [96, 96, 110, 114, 114, 137, 137, 154, 161, 161, 176, 193, 196, 198, 201, 213, 216, 223]}, "(ζ, ζ, 0)": {"ζ = 0": [0, 0, 0, 99, 99, 145, 146, 155, 162, 180, 180, 183, 197, 200, 201, 207, 216, 242], "ζ = 1/6*": [66, 72, 106, 117, 118, 128, 141, 149, 158, 169, 173, 187, 197, 199, 200, 212, 215, 234], "ζ = 1/4*": [93, 99, 110, 114, 135, 137, 140, 148, 151, 164, 176, 184, 196, 197, 201, 212, 217, 225], "ζ = 1/3*": [105, 108, 112, 121, 122, 133, 135, 149, 159, 171, 176, 184, 193, 198, 199, 214, 217, 219], "ζ = 1/2": [96, 96, 110, 114, 114, 137, 137, 154, 161, 161, 176, 193, 196, 198, 201, 213, 216, 223]}, "(0, 0, ζ)": {"ζ = 0": [0, 0, 0, 99, 99, 145, 145, 157, 162, 180, 180, 183, 197, 197, 207, 207, 211, 243], "ζ = 3/8*": [15, 15, 29, 95, 95, 147, 147, 156, 160, 180, 180, 182, 197, 197, 207, 207, 213, 243], "ζ = 3/4*": [30, 30, 57, 86, 86, 146, 150, 150, 159, 180, 180, 181, 197, 197, 207, 207, 218, 243], "ζ = 9/8*": [45, 45, 74, 74, 83, 130, 153, 153, 160, 180, 181, 181, 197, 197, 207, 207, 222, 242], "ζ = 3/2": [57, 57, 64, 64, 101, 115, 154, 154, 160, 180, 181, 181, 197, 197, 207, 207, 224, 242]}}, "density_of_states": {"bin_width_cm-1": 20, "percent_of_modes": [0, 0, 1, 3, 7, 13, 11, 14, 12, 17, 15, 6, 0]}, "mean_frequency_cm-1": 159, "mean_frequency_by_element_cm-1": {"Hf": 128, "Zr": 182, "Rh": 169, "Sb": 153}, "debye_temperature_of_the_mean_frequency_K": 305, "widest_gap_cm-1": 0, "zero_point_energy_meV_per_atom": 29.5, "vibrational_free_energy_meV_per_atom": {"50 K": 29, "100 K": 26, "200 K": 7, "298 K": -23, "600 K": -157, "1000 K": -395}, "vibrational_entropy_J_per_K_mol_atoms": {"50 K": 2.7, "100 K": 10.7, "200 K": 24.3, "298 K": 33.5, "600 K": 50.5, "1000 K": 63.1}, "isochoric_heat_capacity_J_per_K_mol_atoms": {"50 K": 6.7, "100 K": 16.3, "200 K": 22.2, "298 K": 23.7, "600 K": 24.6, "1000 K": 24.8}, "isochoric_specific_heat_at_298_K_J_per_g_K": 0.198, "mean_on_site_force_constant_N_per_m": {"Hf": 189, "Zr": 188, "Rh": 185, "Sb": 181}, "rms_displacement_along_one_axis_at_298_K_Å": {"Hf": 0.061, "Zr": 0.061, "Rh": 0.063, "Sb": 0.063}, "rms_displacement_along_one_axis_at_0_K_Å": {"Hf": 0.029, "Zr": 0.034, "Rh": 0.033, "Sb": 0.032}, "rms_displacement_by_axis_at_298_K_Å": {"Hf": {"c": 0.061, "perpendicular to c": 0.061}, "Zr": {"c": 0.061, "perpendicular to c": 0.061}, "Rh": {"c": 0.063, "perpendicular to c": 0.063}, "Sb": {"c": 0.063, "perpendicular to c": 0.063}}}, "structure": {"cell": {"a": 4.441, "c": 21.761}, "sites": [["Hf", "3a", 0, 0, 0], ["Zr", "3a", 0, 0, 0.4999], ["Rh", "3a", 0, 0, 0.1245], ["Rh", "3a", 0, 0, 0.6254], ["Sb", "3a", 0, 0, 0.2504], ["Sb", "3a", 0, 0, 0.7496]], "relaxed_in": "r²SCAN", "starting_structure": "a calculated one from the Alexandria database"}, "ground_state": {"method": "r²SCAN", "program": "dft", "energy_above_hull_meV_per_atom": 0, "magnetic_order": "none"}, "notes_on_the_results": {"notes": ["The zone's boundary is listed only where a wave doubles the cell. The softest mode there has 45% of its kinetic energy on Hf, 27% on Rh and 27% on Sb, and moves the atoms mostly perpendicular to c.", "The spectrum has no gap wider than 6 cm⁻¹."]}, "run_times": {"this_property": ["r²SCAN single point, 13 runs (6 atoms, 256 k-points): 17 to 40 s each on 4 vCPUs (AMD EPYC), summing to 7.3 min.", "r²SCAN single point, 30 runs (12 atoms, 128 k-points): 16 to 26 s each on 16 vCPUs (AMD EPYC), summing to 10 min.", "r²SCAN DFPT permittivity and Born charges with their ground state (6 atoms, 108 k-points, further k-points of its own for the field's response): 54 s on 4 vCPUs (AMD EPYC).", "phonopy, phonon spectrum and thermal properties from given force constants (6 atoms): 2 s on 4 vCPUs (AMD EPYC).", "phonopy, phonon density of states from given force constants (6 atoms): 1 s on 4 vCPUs (AMD EPYC).", "phonopy, phonon dispersion from given force constants (6 atoms): 1 s on 4 vCPUs (AMD EPYC).", "Together these used 3.2 vCPU-hours."]}}